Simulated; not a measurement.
{"formula": "Nb5Ru10ZnB4", "space_group": "P4/m", "property": "relaxed structure and formation energy", "method": {"name": "r²SCAN", "program": "dft", "known_error": "On alloys and other crystals with few anions or none in our tests, it missed measured formation enthalpies by 0.05 eV per atom and volumes by 1.5% on average. Its competing phases and elements may have used any of our builds. Put on one zero, their energies agreed within 0.13 meV per atom in nine of ten, but about one magnetic run in fifty ended in another state."}, "notes": ["A learned potential took the relaxation's first steps, and DFT finished it. No distortion of lower symmetry was looked for, except any that an order of spins or orbitals brings, so the crystal may be unstable against one.", "The hull is built from a list of measured and predicted phases of these elements, in the same method. Most of those were relaxed by a learned potential and then loosely by DFT, which in a few left the potential's cell as it was.", "In our tests the cohesive energies of 22 transition metals missed by 0.4 eV per atom on average, and a compound carries its elements' errors in proportion.", "The states at the Fermi level are averaged over about 0.1 eV.", "A label such as Nb1 counts that element's sites, in the structure's order.", "Our list of phases has no other structure of this formula, so none was compared."], "structure": {"cell": {"a": 9.301, "c": 3.009}, "sites": [["Nb", "1a", 0, 0, 0], ["Nb", "4j", 0.1797, 0.326, 0], ["Ru", "2f", 0, 0.5, 0.5], ["Ru", "4k", 0.0718, 0.7811, 0.5], ["Ru", "4k", 0.2852, 0.5712, 0.5], ["Zn", "1c", 0.5, 0.5, 0], ["B", "4j", 0.1304, 0.6164, 0]], "relaxed_in": "r²SCAN", "before_relaxation": {"source": "a guess, made by putting other elements into another crystal's structure, and relaxing or resizing it with learned potentials", "space_group": "P4/m", "cell": {"a": 9.31, "c": 3.007}, "sites": [["Nb", "1a", 0, 0, 0], ["Nb", "4j", 0.1799, 0.326, 0], ["Ru", "2f", 0, 0.5, 0.5], ["Ru", "4k", 0.0705, 0.7811, 0.5], ["Ru", "4k", 0.284, 0.5698, 0.5], ["Zn", "1c", 0.5, 0.5, 0], ["B", "4j", 0.1301, 0.6165, 0]]}}, "values": {"formation_energy_eV_per_atom": -0.5, "energy_above_hull_meV_per_atom": 0, "cohesive_energy_eV_per_atom": 6.57, "band_gap_eV": 0.0, "states_at_fermi_level_per_eV_per_atom": 0.34, "unenhanced_sommerfeld_coefficient_mJ_per_K2_per_mol_of_atoms": 0.8, "density_g_per_cm3": 10.1, "volume_Å3_per_atom": 13.02, "magnetic_order": "none", "dimensions_of_bonding": 3, "is_polar": false, "nearest_neighbours_Å": {"Ru–B": 2.12, "Ru–Zn": 2.59, "Nb–Ru": 2.62, "Nb–B": 2.63}, "neighbours": {"Nb1": "8 Ru at 2.62 Å and 6 Nb (2 at 3.01 and 4 at 3.46 Å)", "Nb2": "3 B (1 at 2.63, 1 at 2.74 and 1 at 2.93 Å), 10 Ru at 2.77 to 2.95 Å, 3 Nb (2 at 3.01 and 1 at 3.46 Å) and 1 Zn at 3.39 Å", "Ru1": "4 B at 2.22 Å, 6 Ru (2 at 2.70, 2 at 2.73 and 2 at 3.01 Å) and 4 Nb at 2.77 Å", "Ru2": "2 B at 2.22 Å (86° apart), 6 Nb (2 at 2.62, 2 at 2.83 and 2 at 2.95 Å) and 6 Ru at 2.70 to 3.03 Å", "Ru3": "2 B at 2.12 Å (90° apart), 2 Zn at 2.59 Å, 6 Ru at 2.73 to 3.01 Å and 4 Nb (2 at 2.79 and 2 at 2.90 Å)", "Zn": "8 Ru at 2.59 Å and 2 Zn at 3.01 Å", "B": "6 Ru (2 at 2.12 and 4 at 2.22 Å) and 3 Nb (1 at 2.63, 1 at 2.74 and 1 at 2.93 Å)"}, "lowest_mixture_of_other_formulas": [{"formula": "Nb3Ru5B2", "space_group": "P4/mbm", "share_of_atoms": 0.5, "formation_energy_eV_per_atom": -0.517, "structure_is_from": "the Materials Project"}, {"formula": "Nb2Ru5ZnB2", "space_group": "P4/mbm", "share_of_atoms": 0.5, "formation_energy_eV_per_atom": -0.455, "structure_is_from": "Alexandria"}], "energy_above_that_mixture_meV_per_atom": -14}, "notes_on_the_results": {"notes": ["The formation energy is relative to bcc Nb, hcp Ru, hcp Zn and α-rhombohedral B.", "The relaxed crystal is itself among the listed phases, one built by analogy with a form of Nb₅NiRu₁₀B₄.", "No lower state came from starting with parallel or opposed spins."]}, "run_times": {"relaxation_and_ground_state": ["The learned potential PET-MAD, first guess at the structure, which DFT may not use (20 atoms): 10 s on 4 vCPUs (AMD EPYC).", "r²SCAN single point, 4 runs (20 atoms): from 10 s (144 k-points, light settings) to 21 s (32 k-points, spin-polarised) on 4 vCPUs (AMD EPYC), summing to 55 s.", "r²SCAN single point, 9 runs: from 10 s (20 atoms, 126 k-points, spin-polarised, light settings) to 33 s (40 atoms, 64 k-points, spin-polarised, light settings) on 16 vCPUs (AMD EPYC), summing to 2.5 min.", "r²SCAN relaxation (20 atoms, 144 k-points, 5 steps): 11 s on 16 vCPUs (AMD EPYC).", "r²SCAN single point with band energies (20 atoms, 162 k-points, bands at 132 k-points): 19 s on 16 vCPUs (AMD EPYC).", "Together these used 52 vCPU-minutes."]}}